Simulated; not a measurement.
{"material": "amorphous SiO₂/largely crystalline HfO₂ with an oxide layer of 50% In and 50% Ti", "family": "dipole layers between amorphous silica and largely crystalline hafnia", "design": {"dopant": "In", "codopant": "Ti", "share": 50}, "added_cations_1e14_per_cm2": {"In": 3.63, "Ti": 3.63}, "method": "Learned potentials made this structure. NEP89 quenched the two films, and PET-MAD relaxed them, and then, with every mass set to 25 u, melted the middle of the stack at 5000 K, held it at 3200 K for 4.5 ps, cooled it to 1400 K in 9 ps and then to 100 K, and relaxed it. r²SCAN at 500 eV (PAW, Γ point, dipole correction) then relaxed it for up to 12 steps, towards 0.12 eV/Å. Atoms tagged 0 stayed where the potentials put them, and those tagged 2 moved as one body. The undoped stacks' and crystalline oxides' values were calculated beforehand in the DFT code, with the same PAW files. A threshold shift is the vacuum step of a blank, which is the same stack with a layer of HfO₂, less this stack's.", "check_against_measurements": "This method missed its check: for six elements, differences between mean shifts were 0.32 V off, where 0.25 was allowed and predicting no change gives 0.44. That supports a large change's direction, and not its size. The other quantities are unchecked. No measured shift was compared for In. Measured with Ti alone, in other stacks: about +0.25 V for 1 nm of its oxide (Maeng et al., Applied Physics Letters 96, 082905, 2010).", "limits": "There is no silicon channel, gate metal or fixed charge, and the layer was put at the interface by hand. The potentials have no explicit long-range electrostatics. PET-MAD's energies favour large dipoles more than r²SCAN's do, so it probably exaggerates differences between layers. The slab's free faces can set its gap. The melt's height is fixed by an assumed volume for each oxide, which the added thickness mostly repeats.", "note": "This is one small glass. Its step scatters from glass to glass by 0.6 to 1.2 V, depending on the layer, so only the mean of many is a prediction. A state's shares are as the DFT code divides it among the atoms, and another division would give other shares.", "zero_of_the_shifts": "The blank only adds HfO₂ to HfO₂, which should shift nothing, yet its vacuum step lies 0.26 ± 0.05 V from that of the stack with no layer, for an unknown cause. So the zero of these shifts is unsure by about that much, and those from the blank were mostly more negative than the measured ones. This layer's mean shift is negative from the blank and positive from the stack with no layer, so the calculation doesn't show which way it moves a threshold.", "threshold_shift_of_all_cells_V": {"mean": -0.048, "standard_error": 0.059, "cells": 126, "mean_from_the_stack_with_no_layer": 0.223}, "r2SCAN": {"vacuum_step_hafnia_less_silica_eV": -1.017, "slab_gap_eV": 2.83, "highest_filled_state_shares": {"O": 0.96, "Si": 0.0, "Hf": 0.04, "Ti": 0.0, "In": 0.0}, "lowest_empty_state_shares": {"O": 0.2, "Si": 0.0, "Hf": 0.06, "Ti": 0.72, "In": 0.01}, "threshold_shift_V": -0.889, "largest_force_left_eV_per_angstrom": 0.119, "dopants": {"In": {"effective_coordination_number": 4.65, "oxygen_bond_angstrom": 2.112, "share_of_its_oxygens_on_Si": 0.61, "share_of_its_oxygens_on_Hf": 0.5}, "Ti": {"effective_coordination_number": 4.25, "oxygen_bond_angstrom": 1.851, "share_of_its_oxygens_on_Si": 0.17, "share_of_its_oxygens_on_Hf": 0.67}}, "Si_O_Si_bridges": 41, "oxygens_on_one_Si": 14, "O_O_bonds": 0}, "structure_from_the_learned_potentials": {"cell_angstrom": [10.5, 10.5, 29.0], "elements": "O O O O O Si O Si O O O O Si O Si O Si O Si O O O O Si O Si Si Si O Si O O O Si O Si Si O Si Si O O Si O O Si O Si O O O O O O O Si Si O O O O Si O O O O O O Si O O Si O Hf O O O O Hf Hf O O Hf O O Hf O O Hf O Hf O O O O O Hf O Hf O O O O O O O Hf O O O Hf Hf Hf O O Hf O Hf Hf O O O Hf Hf Hf O O O O O O Hf Hf Hf O O Hf O O O O O O Hf Ti O O O O In Ti Ti Ti O O O In O O O O O In O In O", "tags": "0001011101010110011000000001011011100000001011011100110001011111101111011222212112112211212122221211222212212112211212122211112221121112111112121111111111111111111111", "positions_angstrom": [[1.98, 3.914, 7.902], [7.871, 2.614, 8.02], [5.545, 5.747, 6.524], [3.311, 8.674, 13.148], [4.013, 0.08, 5.944], [1.005, 1.639, 11.977], [5.038, 5.504, 10.393], [1.89, 4.485, 11.222], [9.98, 6.447, 5.142], [5.428, 2.847, 10.573], [4.756, 4.007, 8.291], [6.687, 0.778, 11.646], [0.583, 4.335, 8.631], [7.183, 9.855, 9.461], [2.33, 9.587, 12.218], [0.914, 9.46, 8.881], [7.845, 2.907, 6.405], [1.36, 3.22, 12.115], [1.972, 0.052, 9.51], [8.814, 4.104, 5.884], [8.344, 1.584, 5.569], [6.611, 7.559, 8.201], [1.002, 4.284, 5.488], [5.262, 9.753, 6.56], [1.362, 9.98, 6.368], [8.335, 0.04, 6.092], [10.143, 5.045, 5.982], [7.846, 0.088, 10.723], [5.351, 8.254, 5.936], [4.491, 6.026, 16.038], [10.041, 1.444, 12.641], [2.798, 0.661, 8.195], [9.219, 4.567, 12.794], [5.33, 1.308, 14.592], [2.068, 0.622, 12.753], [9.176, 7.733, 5.78], [5.084, 4.227, 6.722], [10.095, 8.07, 7.077], [2.203, 3.553, 6.314], [0.196, 9.522, 7.433], [6.27, 3.27, 6.154], [4.989, 9.603, 8.147], [5.993, 2.205, 11.92], [9.394, 0.018, 7.347], [8.749, 1.278, 10.137], [4.573, 4.056, 9.878], [2.123, 1.965, 6.009], [5.808, 6.586, 11.295], [8.595, 9.507, 11.64], [7.323, 5.958, 11.465], [6.756, 10.362, 6.431], [8.835, 9.25, 5.163], [5.678, 8.044, 10.531], [0.887, 8.812, 12.325], [10.26, 2.956, 8.804], [2.582, 0.539, 6.596], [6.294, 7.138, 6.654], [2.834, 9.731, 10.65], [7.734, 7.048, 5.973], [5.26, 6.78, 12.783], [7.11, 3.306, 12.48], [8.023, 4.534, 11.71], [8.348, 3.891, 10.276], [2.356, 5.765, 12.017], [1.185, 1.18, 10.395], [10.331, 5.324, 7.585], [3.082, 3.802, 10.359], [0.803, 4.97, 10.089], [8.789, 2.655, 9.326], [4.78, 2.3, 15.733], [3.7, 4.014, 5.906], [6.051, 8.771, 9.115], [1.958, 7.883, 15.493], [1.844, 7.376, 22.33], [5.342, 0.693, 23.858], [0.094, 1.006, 22.032], [5.34, 3.5, 23.796], [1.902, 7.635, 20.26], [8.845, 2.126, 22.325], [5.368, 1.335, 18.359], [8.995, 7.495, 20.185], [1.842, 0.693, 23.853], [2.252, 6.398, 18.698], [6.975, 1.314, 14.677], [5.345, 8.753, 23.804], [5.345, 7.377, 22.335], [5.729, 5.203, 16.603], [8.847, 10.029, 19.75], [3.595, 10.041, 23.43], [4.63, 7.603, 15.666], [0.095, 10.043, 23.428], [7.492, 7.566, 18.115], [3.593, 1.007, 22.038], [8.844, 5.94, 23.855], [5.339, 5.939, 23.858], [7.098, 8.785, 21.853], [3.324, 3.566, 16.213], [0.093, 6.259, 22.036], [8.022, 10.329, 15.638], [3.288, 8.108, 18.038], [1.842, 5.939, 23.851], [3.593, 6.26, 22.035], [1.84, 3.5, 23.791], [7.093, 6.261, 22.043], [0.575, 5.325, 18.911], [3.587, 3.529, 21.841], [0.091, 4.789, 23.42], [3.958, 0.01, 17.781], [0.093, 8.78, 21.85], [5.296, 7.769, 20.177], [9.188, 6.58, 18.337], [3.59, 4.79, 23.422], [5.342, 2.125, 22.329], [9.763, 9.472, 14.685], [1.656, 2.616, 15.936], [7.095, 10.043, 23.434], [3.215, 5.58, 17.04], [1.842, 2.125, 22.322], [8.633, 1.072, 18.518], [1.847, 8.751, 23.799], [8.842, 3.501, 23.794], [0.088, 3.531, 21.837], [3.401, 9.277, 16.314], [3.734, 9.224, 19.7], [0.241, 8.57, 16.212], [0.818, 5.429, 14.549], [7.092, 3.534, 21.843], [7.094, 1.01, 22.044], [8.845, 8.752, 23.807], [9.696, 10.225, 17.186], [1.89, 10.167, 19.76], [7.092, 4.79, 23.427], [7.049, 8.686, 19.685], [10.429, 3.519, 19.634], [7.076, 2.401, 17.958], [8.848, 0.694, 23.855], [0.269, 9.114, 19.857], [1.78, 2.713, 20.1], [8.714, 4.664, 18.506], [8.946, 2.258, 20.163], [1.61, 10.286, 16.277], [3.602, 8.783, 21.848], [7.083, 0.006, 17.45], [8.845, 7.379, 22.335], [9.67, 8.817, 12.928], [10.383, 2.137, 18.049], [7.2, 9.007, 14.493], [8.555, 4.254, 15.266], [3.835, 5.158, 14.784], [8.874, 2.676, 13.83], [3.504, 3.384, 19.87], [9.632, 5.714, 14.517], [0.484, 1.317, 16.449], [9.453, 1.518, 15.474], [9.573, 6.831, 16.216], [0.398, 7.915, 18.18], [2.462, 6.596, 13.812], [3.394, 5.126, 19.645], [4.942, 1.899, 13.12], [5.048, 2.28, 20.134], [5.61, 10.235, 19.66], [4.682, 10.329, 14.93], [7.413, 4.156, 16.971], [9.358, 7.143, 13.366], [5.39, 8.518, 13.794], [3.834, 2.89, 18.034]]}, "structure_after_r2SCAN": {"cell_angstrom": [10.5, 10.5, 29.0], "elements": "O O O O O Si O Si O O O O Si O Si O Si O Si O O O O Si O Si Si Si O Si O O O Si O Si Si O Si Si O O Si O O Si O Si O O O O O O O Si Si O O O O Si O O O O O O Si O O Si O Hf O O O O Hf Hf O O Hf O O Hf O O Hf O Hf O O O O O Hf O Hf O O O O O O O Hf O O O Hf Hf Hf O O Hf O Hf Hf O O O Hf Hf Hf O O O O O O Hf Hf Hf O O Hf O O O O O O Hf Ti O O O O In Ti Ti Ti O O O In O O O O O In O In O", "tags": "0001011101010110011000000001011011100000001011011100110001011111101111011222212112112211212122221211222212212112211212122211112221121112111112121111111111111111111111", "positions_angstrom": [[1.98, 3.914, 7.902], [7.871, 2.614, 8.02], [5.545, 5.747, 6.524], [3.46, 8.843, 13.083], [4.013, 0.08, 5.944], [1.048, 1.72, 11.949], [5.082, 5.546, 10.39], [1.943, 4.553, 11.21], [9.98, 6.447, 5.142], [5.516, 2.9, 10.524], [4.756, 4.007, 8.291], [6.67, 0.818, 11.662], [0.583, 4.335, 8.631], [7.19, 9.897, 9.445], [2.407, 9.697, 12.191], [0.914, 9.46, 8.881], [7.845, 2.907, 6.405], [1.41, 3.295, 12.114], [1.961, 0.076, 9.497], [8.814, 4.104, 5.884], [8.344, 1.584, 5.569], [6.611, 7.559, 8.201], [1.002, 4.284, 5.488], [5.262, 9.753, 6.56], [1.362, 9.98, 6.368], [8.335, 0.04, 6.092], [10.143, 5.045, 5.982], [7.828, 0.156, 10.706], [5.351, 8.254, 5.936], [4.627, 6.269, 15.925], [10.087, 1.539, 12.612], [2.798, 0.661, 8.195], [9.316, 4.728, 12.704], [5.496, 1.531, 14.56], [2.128, 0.723, 12.721], [9.176, 7.733, 5.78], [5.084, 4.227, 6.722], [10.095, 8.07, 7.077], [2.203, 3.553, 6.314], [0.196, 9.522, 7.433], [6.27, 3.27, 6.154], [4.989, 9.603, 8.147], [6.086, 2.311, 11.888], [9.394, 0.018, 7.347], [8.694, 1.392, 10.177], [4.616, 4.097, 9.876], [2.123, 1.965, 6.009], [5.832, 6.655, 11.28], [8.65, 9.606, 11.588], [7.36, 6.071, 11.426], [6.756, 10.362, 6.431], [8.835, 9.25, 5.163], [5.674, 8.104, 10.516], [0.998, 8.869, 12.352], [10.26, 2.956, 8.804], [2.582, 0.539, 6.596], [6.294, 7.138, 6.654], [2.866, 9.794, 10.616], [7.734, 7.048, 5.973], [5.314, 6.906, 12.771], [7.234, 3.403, 12.393], [8.108, 4.668, 11.638], [8.393, 4.044, 10.185], [2.422, 5.86, 11.952], [1.186, 1.214, 10.378], [10.331, 5.324, 7.585], [3.138, 3.832, 10.38], [0.836, 4.981, 10.076], [8.778, 2.732, 9.32], [4.969, 2.51, 15.729], [3.7, 4.014, 5.906], [6.068, 8.796, 9.098], [2.115, 8.123, 15.386], [2.041, 7.786, 22.196], [5.538, 1.103, 23.723], [0.29, 1.416, 21.897], [5.537, 3.91, 23.661], [2.098, 7.996, 20.125], [9.041, 2.536, 22.191], [5.505, 1.689, 18.221], [9.19, 7.876, 20.052], [2.038, 1.103, 23.718], [2.441, 6.728, 18.582], [7.136, 1.531, 14.621], [5.542, 9.163, 23.67], [5.541, 7.787, 22.2], [5.87, 5.462, 16.493], [9.037, 10.411, 19.656], [3.791, 10.452, 23.295], [4.78, 7.841, 15.56], [0.292, 10.454, 23.293], [7.672, 7.899, 17.995], [3.79, 1.417, 21.903], [9.041, 6.35, 23.721], [5.536, 6.349, 23.723], [7.294, 9.195, 21.718], [3.478, 3.81, 16.078], [0.29, 6.669, 21.901], [8.18, 10.55, 15.593], [3.471, 8.415, 17.92], [2.039, 6.35, 23.716], [3.79, 6.67, 21.901], [2.037, 3.91, 23.656], [7.29, 6.671, 21.908], [0.768, 5.647, 18.775], [3.784, 3.94, 21.706], [0.288, 5.199, 23.286], [4.148, 0.304, 17.638], [0.29, 9.19, 21.715], [5.498, 8.167, 20.034], [9.361, 6.915, 18.243], [3.786, 5.2, 23.287], [5.539, 2.535, 22.194], [9.876, 9.679, 14.603], [1.825, 2.854, 15.756], [7.291, 10.453, 23.299], [3.344, 5.843, 16.915], [2.039, 2.535, 22.187], [8.835, 1.428, 18.412], [2.043, 9.161, 23.665], [9.039, 3.911, 23.66], [0.285, 3.941, 21.702], [3.569, 9.54, 16.205], [3.912, 9.579, 19.568], [0.428, 8.837, 16.108], [0.941, 5.676, 14.452], [7.288, 3.944, 21.708], [7.29, 1.421, 21.91], [9.042, 9.162, 23.673], [9.892, 10.495, 17.107], [2.06, 10.519, 19.6], [7.288, 5.2, 23.292], [7.228, 9.099, 19.522], [10.645, 3.861, 19.518], [7.253, 2.688, 17.82], [9.045, 1.104, 23.72], [0.447, 9.466, 19.712], [1.985, 3.082, 19.992], [8.89, 5.0, 18.422], [9.139, 2.637, 20.024], [1.777, 10.54, 16.161], [3.799, 9.193, 21.713], [7.277, 0.258, 17.422], [9.041, 7.789, 22.201], [9.745, 8.967, 12.884], [10.606, 2.448, 17.942], [7.322, 9.234, 14.462], [8.723, 4.486, 15.222], [3.987, 5.37, 14.677], [9.0, 2.882, 13.776], [3.704, 3.775, 19.749], [9.754, 5.946, 14.492], [0.668, 1.578, 16.361], [9.606, 1.756, 15.424], [9.739, 7.101, 16.118], [0.581, 8.216, 18.062], [2.61, 6.796, 13.696], [3.652, 5.523, 19.513], [5.046, 2.138, 13.116], [5.242, 2.693, 19.983], [5.754, 10.642, 19.564], [4.848, 10.553, 14.832], [7.57, 4.489, 16.926], [9.355, 7.318, 13.308], [5.55, 8.705, 13.69], [3.928, 3.204, 17.92]]}, "run_times": ["melt and quench of 2 cells with the learned potential PET-MAD, 64 runs (166 atoms): 2,006 to 6,057 s each on 4 vCPUs (AMD EPYC, Intel Xeon).", "r²SCAN relaxation, 127 runs (166 atoms): 87 to 971 s each on 16 vCPUs (AMD EPYC, Intel Xeon).", "HSE06 single point, 4 runs (166 atoms): 554 to 1,938 s each on 16 vCPUs (AMD EPYC, Intel Xeon)."]}